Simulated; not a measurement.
{"formula": "Ba3Pt2Zn2", "space_group": "Immm", "property": "Bader charges", "method": {"name": "r²SCAN, with Bader's analysis of the density", "program": "our DFT code", "known_error": "In our tests on over 100 crystals, our DFT code's and VASP's mean charges of an element differed by 0.01 e in the median, and by about 0.3 e at most, in perchlorates, where our DFT code's match a calculation with all the electrons."}, "notes": ["Sites are numbered by element in the order of the structure's list, and are given only where an element's atoms differ by 0.05 e or more.", "A Bader charge is not an oxidation state: in a salt it's usually smaller, and in an alloy it also counts how the atoms share the space.", "Our own script averages the atoms' charges, and gives any maximum of the density on a bond between two like atoms of a non-metal or metalloid to those atoms.", "Electrons between the atoms, as in an electride, count as an atom's unless the density has a maximum there.", "The values leave out spin–orbit coupling."], "values": {"mean_charges_e": {"Ba": 1.17, "Pt": -1.55, "Zn": -0.21}, "charges_of_unlike_sites_e": {"Ba1": 1.22, "Ba2": 1.15}, "mean_basin_volumes_Å3": {"Ba": 29.2, "Pt": 36.2, "Zn": 21.7}}, "structure": {"cell": {"a": 4.443, "b": 4.64, "c": 19.725}, "sites": [["Ba", "2a", 0, 0, 0], ["Ba", "4j", 0.5, 0, 0.1868], ["Pt", "4j", 0.5, 0, 0.3658], ["Zn", "4i", 0, 0, 0.4326]], "relaxed_in": "r²SCAN", "starting_structure": "a calculated one from the Alexandria database"}, "ground_state": {"method": "r²SCAN", "program": "our DFT code", "energy_above_hull_meV_per_atom": 38, "magnetic_order": "none"}, "run_times": {"this_property": ["Our DFT code, r²SCAN single point with Bader charges (7 atoms, 480 k-points): 22 s on 4 vCPUs (AMD EPYC)."]}}